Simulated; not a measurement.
{"formula": "Ba2In2Bi2Sb", "space_group": "C2/m", "property": "optical response and colour of a metal", "method": {"name": "r²SCAN+rVV10", "program": "dft", "known_error": "In our tests on 21 metals, its reflectance near 633 nm missed the measured one by 4 percentage points in the median, but by 19 to 28 in copper, TiN and AuAl₂, and in an earlier test by 38 in VN."}, "notes": ["The spectrum is that of independent particles, without local fields or spin–orbit coupling. The free electrons' damping isn't calculated, but taken as 0.1 eV. The transitions between bands are smeared by 0.1 eV, and their lifetimes, which would smooth peaks and dips, are left out.", "A reflectance is a flat surface's at normal incidence, and the colour is that of its mirror reflection in daylight. They and ε are means over polarisations. The film is free-standing and has that mean ε, and the sunlight is AM1.5G. The sphere is far smaller than the wavelength, and a value for a range is a mean over photon energy.", "The lowest plasmon is taken as the first energy at which ε₁ rises through zero with an ε₂ under 2, or under 5 if that zero is sharp. The strongest peak of energy loss can lie far higher. Over 8 eV ε₁ often grazes zero, so the plasmon can be many eV wide, and another zero could have counted. Its energy hasn't been tested against measurement."], "values": {"unscreened_plasma_energy_of_free_electrons_eV": 4.23, "least_unscreened_plasma_energy_over_polarisations_eV": 1.09, "polarisation_of_plasmon_and_onset": "in the direction in which the crystal conducts best", "lowest_plasmon_eV": 10.29, "interband_onset_eV": null, "reflectance_percent": {"450 nm": 47, "550 nm": 47, "633 nm": 51, "650 nm": 51}, "permittivity_at_633_nm": {"ε1": 2.3, "ε2": 12}, "interband_ε2": {"0.5 eV": 37, "0.75 eV": 21, "1 eV": 11, "1.25 eV": 14, "1.5 eV": 14, "2 eV": 12, "3 eV": 12, "5 eV": 5.5}, "colour_CIELAB": {"L*": 75, "a*": 2, "b*": 0, "C*": 2}, "sunlight_absorbed_by_an_opaque_piece_percent": 44, "daylight_through_a_10_nm_film_percent": 34, "width_of_hyperbolic_range_eV": 0.85, "absorption_of_a_small_sphere_in_water_um2_per_um3": {"400 to 700 nm": 20, "700 to 1350 nm": 5.9}, "mean_interband_ε2_from_800_to_2500_nm": 18}, "structure": {"cell": {"a": 13.439, "b": 4.407, "c": 8.847, "beta": 110.21}, "sites": [["Ba", "4i", 0.4907, 0, 0.7114], ["In", "4i", 0.2248, 0, 0.1083], ["Bi", "4i", 0.2106, 0, 0.6127], ["Sb", "2a", 0, 0, 0]], "relaxed_in": "r²SCAN+rVV10", "starting_structure": "a calculated one from the Alexandria database"}, "ground_state": {"method": "r²SCAN+rVV10", "program": "dft", "energy_above_hull_meV_per_atom": 122, "magnetic_order": "none"}, "notes_on_the_results": {"notes": ["The free electrons' plasma energy is 4.23 eV (5.2 along c, 5.1 along b and 1.1 perpendicular to the bc plane). The plasmon is given for light polarised in the direction in which the crystal conducts best. With the transitions between bands, the lowest plasmon lies at 10.29 eV, where that polarisation's ε₁ rises through zero and ε₂, with the free electrons' part, is 0.59.", "For light polarised in the direction in which the crystal conducts best, the ε₂ of the transitions between bands is already over 1 at 0.3 eV, the lowest energy that is looked at, so no onset is given. A clear window, in which it stays under 1 just above the plasmon, is looked for only where the plasmon lies under 5 eV.", "At 633 nm, by axis, ε is −7.0 + 11i along b, −2.2 + 11i along c and 16 + 14i perpendicular to the bc plane. Depending on the polarisation, the reflectance runs from 44 to 60%, a contrast of 16 points.", "The absorption of a small sphere of it in water has no strong, clear peak between 0.5 and 5 eV, but rises to 91 μm² per μm³ by 5 eV. The sphere's plasmon needs ε₁ near −3.5 and a small ε₂.", "From 0.32 eV to 1.17 eV the crystal is hyperbolic: ε₁ is negative for one polarisation and positive for another, and in both larger in size than ε₂. The loss matters least at 0.84 eV, where ε is −44 + 20i along b and 19 + 3.6i perpendicular to the bc plane. Its lower end is set by the positive ε₁, and just beyond it ε is 6.9 + 7.6i perpendicular to the bc plane. Its upper end is set by the negative ε₁, and just beyond it ε is −15 + 16i at 3° from c."]}, "run_times": {"this_property": ["r²SCAN+rVV10 single point with independent-particle optics (7 atoms, 240 k-points, 120-point k-mesh for the optics, 123 bands, k·p interpolation between the k-points): 25 s on 16 vCPUs (AMD EPYC)."]}}